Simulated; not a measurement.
{"formula": "Y2C", "space_group": "R-3m", "property": "relaxed structure and ground state", "method": {"name": "B3LYP", "program": "dft", "in_general": "The crystal is relaxed with density functional theory in a plane-wave PAW code, using B3LYP, a hybrid functional that was fitted to molecules, with a fifth of exact exchange, with spin. DFT starts from a learned potential's guess (PET-MAD or PET-OMat) where that lies near the starting structure, and from the starting structure too where the guess goes far. A few collinear magnetic orders are tried wherever a moment survives, and the relaxation keeps the starting symmetry unless such an order lowers it. All this is at 0 K, for perfectly ordered crystals, without zero-point energy, spin–orbit coupling, a Hubbard U or long-range dispersion forces. Here r²SCAN relaxes each crystal first and searches its magnetic orders. B3LYP then relaxes it again on a coarser k-mesh, and its energy is corrected to the usual mesh by the change that r²SCAN shows between the two. In HSE06, where we tested it, that leaves an error of about 2 meV per atom in an insulator, and up to 20 in a metal. Where both functionals give a crystal no moments and a gap of over 0.15 eV, and r²SCAN shows that the coarser mesh displaces its structure, that is corrected in the same way."}, "structure": {"cell": {"a": 3.657, "c": 18.241}, "sites": [["Y", "6c", 0, 0, 0.2591], ["C", "3a", 0, 0, 0]], "relaxed_in": "B3LYP", "starting_structure": "a measured one from the Crystallography Open Database", "before_relaxation": {"space_group": "R-3m", "cell": {"a": 3.625, "c": 17.964}, "sites": [["Y", "6c", 0, 0, 0.2579], ["C", "3a", 0, 0, 0]]}}, "values": {"volume_Å3_per_atom": 23.48, "density_g_per_cm3": 4.48, "formation_energy_eV_per_atom": -0.449, "band_gap_eV": 0.4, "least_direct_gap_eV": 0.66, "magnetic_order": "none"}, "measured": ["Measured at an unlisted temperature: a = 3.625 Å and c = 17.964 Å (Maehlen et al., Journal of Alloys and Compounds 351, 151, 2003; COD 1531888). The relaxed volume is 3.3% larger. In the measured cell, the relaxed fractional coordinates put every atom within 0.03 Å of its measured place."], "notes_on_the_results": {"notes": ["Relaxed Y₂C: space group R-3m, 3 atoms in the primitive cell, 23.48 Å³ per atom, 4.48 g/cm³", "Neighbours: Y has 3 C at 2.51 Å and 9 Y (3 at 3.43 and 6 at 3.66 Å). C has 6 Y at 2.51 Å [CY₆ octahedron, angles 86 to 94°].", "The strongest bonds, judged by their lengths, form layers, and the shortest contact between those is Y–Y at 3.98 Å.", "Formation energy: −0.449 eV per atom, from hcp Y (space group P6_3/mmc, antiferromagnetic in the lowest state that our search found in B3LYP, unlike the real metal) and graphite (space group P6_3/mmc).", "Magnetism: no moments. r²SCAN gives moments, which didn't survive in B3LYP. Weak ones can be lost as a run starts, so that isn't certain.", "r²SCAN had relaxed the crystal to 23.18 Å³ per atom.", "Band gap (B3LYP): 0.40 eV, indirect, from a point near k = (0.25, 0.38, 1) to the zone-boundary point k = (0, 0.5, 1). The least direct gap is 0.66 eV, at the zone-boundary point k = (0.5, 0, 0.5). Here k is in the reciprocal axes of the conventional cell. On this structure r²SCAN has no gap."]}, "run_times": {"this_calculation": ["r²SCAN single point, 14 runs: from 3 s (3 atoms, 432 k-points) to 19 s (3 atoms, 500 k-points, spin-polarised, light settings) on 4 vCPUs, summing to 1.7 min.", "r²SCAN relaxation, 2 runs (3 atoms): 4 s (500 k-points, 4 steps) and 9 s (578 k-points, spin-polarised, 6 steps) on 4 vCPUs (AMD EPYC).", "r²SCAN relaxation, 2 runs (3 atoms, 2,916 k-points, 4 steps): 6 s and 8 s (spin-polarised) on 16 vCPUs (AMD EPYC).", "B3LYP single point (3 atoms, 432 k-points, spin-polarised): 73 s on 16 vCPUs (AMD EPYC).", "B3LYP single point, 2 runs (3 atoms): 8 s (256 k-points) and 13 s (432 k-points) on 16 vCPUs (AMD EPYC).", "B3LYP relaxation (3 atoms, 432 k-points, 6 steps): 33 s on 16 vCPUs (AMD EPYC).", "B3LYP relaxation, 2 runs (3 atoms, 432 k-points, spin-polarised, 7 steps): 11 min each on 16 vCPUs.", "r²SCAN single point with band energies (3 atoms, 784 k-points, bands at 300 k-points): 6 s on 4 vCPUs (AMD EPYC).", "B3LYP single point with band energies, 2 runs (3 atoms, 256 k-points, bands at 5 k-points): 12 to 14 s each on 16 vCPUs (AMD EPYC).", "Together these used 6.8 vCPU-hours."]}}